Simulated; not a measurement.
{"formula": "Na3NpHf2N6", "space_group": "C2/m", "property": "orbital make-up of the electronic states", "method": {"name": "r²SCAN, with Löwdin's projections of the states", "program": "our DFT code", "known_error": "In our tests on 61 crystals, our DFT code and VASP agreed within 0.05 eV on a centre and 1 point on a share nine times in ten, but another choice of orbitals often changes a share by 10 to 60% of itself, and typically moves a centre by 0.1 eV, or by 0.3 for an early metal's d and 0.7 for a metal's p."}, "notes": ["Our DFT code projects the states on free atoms' orbitals, made orthogonal by Löwdin's method, and our own script averages over energy, so counts and shares are approximate.", "A shell's centre is the mean energy of the middle 80% of its filled states, over all its element's atoms, and its marks are the means around their 10% and 90% points. Its count includes its share of the bonds, so a formally empty shell has one too.", "What a shell has below the lowest energy that is counted, as in the 2s bands of N, O and F, is left out, so its count can be short.", "Energies are from the valence-band top, and states are counted down to −12 eV. A shell may have gaps between its marks, so its centre is a mean and needn't be a level. Weight in a distant band can pull a mark far out, and the centre too.", "In reality the 5f states of Np are much changed by spin–orbit coupling and by correlation, which are left out, so their figures are only a rough guide.", "The shares of the highest filled and the lowest empty state are means over any states that are degenerate with them. Those within 0.3 eV can differ, since a flatter band nearby can outweigh that state.", "The rest of the states lies in shells that aren't named, such as most elements' outer s, or in no orbital, as between the atoms. Most metals' empty p shells aren't projected on, so their neighbours' counts and shares take in part of that weight.", "The d shell of Np is wide enough to take in part of the neighbours' states, so its weight in the filled states can be too high.", "These states are calculated without spin–orbit coupling, which would split Hf 5d.", "The remaining notes are on the crystal's structure and ground state.", "With spin–orbit coupling a gap in r²SCAN is usually too narrow, so it needn't be nearer the real one than the gap without."], "structure": {"cell": {"a": 5.681, "b": 9.85, "c": 5.951, "beta": 108.57}, "sites": [["Na", "2a", 0, 0, 0], ["Na", "4g", 0, 0.3322, 0], ["Np", "2d", 0, 0.5, 0.5], ["Hf", "4h", 0, 0.1668, 0.5], ["N", "4i", 0.2417, 0, 0.6895], ["N", "8j", 0.2247, 0.3388, 0.6909]], "relaxed_in": "r²SCAN", "starting_structure": "a calculated one from the Alexandria database"}, "values": {"filled_shells": {"Np 6d": {"electrons_per_atom": 2.0, "centre_eV": -3.47, "lower_mark_eV": -4.6, "upper_mark_eV": -2.0}, "Np 5f": {"electrons_per_atom": 3.7, "centre_eV": -1.73, "lower_mark_eV": -3.2, "upper_mark_eV": -0.7}, "Hf 5d": {"electrons_per_atom": 2.0, "centre_eV": -2.86, "lower_mark_eV": -5.4, "upper_mark_eV": -1.3}, "N 2p": {"electrons_per_atom": 4.0, "centre_eV": -2.24, "lower_mark_eV": -4.0, "upper_mark_eV": -0.6}}, "shares_within_0.3_eV_of_the_valence_band_top_percent": {"N 2p": 89, "Np 5f": 4, "Hf 5d": 1, "the rest": 5}, "shares_within_0.3_eV_of_the_conduction_band_bottom_percent": {"Np 5f": 95, "N 2p": 2, "Hf 5d": 1, "the rest": 1}, "shares_of_the_highest_filled_state_percent": {"N 2p": 87, "Np 5f": 7, "the rest": 7}, "shares_of_the_lowest_empty_state_percent": {"Np 5f": 92, "Hf 5d": 4, "N 2p": 2, "the rest": 2}}, "ground_state": {"method": "r²SCAN", "program": "our DFT code", "energy_above_hull_meV_per_atom": 29, "magnetic_order": "none"}, "notes_on_the_results": {"notes": ["The remaining notes are on the crystal's structure and ground state.", "At its size, the gap in r²SCAN is typically 20 to 40% too narrow, by our tests, and can be under half the real one."]}, "run_times": {"this_property": ["Our DFT code, r²SCAN single point with density of states (12 atoms, 180 k-points, 1,440-point k-mesh for the density of states): 20 s on 16 vCPUs (AMD EPYC)."]}}